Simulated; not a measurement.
{"material": "amorphous La₀.₉Zr₀.₁O₁.₅₅ on 4H-SiC", "family": "amorphous insulators on GaN and silicon carbide", "design": {"channel": "4H-SiC", "host": "La", "guest": "Zr", "share": 0.1, "nitrogen": 0}, "what": "one periodic stack of amorphous La₀.₉Zr₀.₁O₁.₅₅ and 4H-SiC(0001), with two interfaces", "formula": "La30Zr3C120H24O63Si120", "method": "Quenched from the melt with the learned potential PET-MAD, and partly relaxed in r²SCAN with the channel's inner planes held. The barriers use this stack's line-up, HSE06 edges for the channel, and dielectric-dependent PBE0 edges for the vibrating glass. The channel is two mirrored halves, whose backs are capped with hydrogen and face each other across a gap.", "check_against_measurements": {"summary": "Barriers for holes were compared with 18 photoemission values from three groups, mostly of simple oxides on GaN. A change of insulator within one group's values was 0.63 eV off, against 1.03 eV for predicting no change, but among the metal oxides alone it was hardly better than predicting no change. Barriers for electrons failed the same check (1.6 eV off, no better than no change), and oxynitrides, the interface's own dipole and the other properties are unchecked.", "properties": {"barrier for holes": {"bar": "missed, with an error in a change of 0.63 eV, where 0.5 was allowed and predicting no change gives 1.03", "least_change_taken_as_resolved": "0.65 eV"}}, "failed": {"barrier for electrons": "an error in a change of 1.63 eV, against a bar of 0.50 and 1.60 for predicting no change"}}, "known_limit": "Against 12 measured cases on GaN and SiC, ten of this method's conduction edges were within about 0.8 eV, as often high as low. MgO's was about 3 eV too low, and that of an oxide of Al and Ti 1.5 eV too high. So a change in the barrier for electrons between insulators was no better than predicting none.", "caveats": ["By our own rule, a cell is partly crystallised if its cations' strongest Bragg peak is over half a perfect crystal's. Glassy ones have 0.15 to 0.4 of it, and some lie between.", "The hybrid's gaps of these glasses can miss those of real films by about 2 eV either way. Silica's is 9.9 eV against a measured 8.9 (Afanas'ev and Stesmans, 2000), and MgO's barriers on GaN are 2.3 eV for holes and 0.1 for electrons, against a measured 1.2 and 2.8 (Supardan and colleagues, 2019)."], "quench_ps": 13.8, "partly_crystallised": false, "strongest_bragg_peak_of_the_cations": 0.429, "barriers_ev": {"electrons": -0.031, "holes": 2.008}, "r2scan_gap_at_one_k_point_ev": 1.037, "largest_force_left_ev_angstrom": 0.573, "structure_from_learned_potential": {"lattice_angstrom": [[9.228, 5.328, 0.0], [-9.228, 5.328, 0.0], [0.0, 0.0, 46.317]], "sites_fractional": [["Si", 0.9943, 0.4928, 0.5907], ["Si", 0.1622, 0.8248, 0.5923], ["Si", 0.0026, 0.9991, 0.5915], ["Si", 0.1679, 0.3337, 0.5937], ["Si", 0.336, 0.6669, 0.5914], ["Si", 0.3346, 0.1715, 0.5928], ["Si", 0.5043, 0.5036, 0.5906], ["Si", 0.6725, 0.8353, 0.592], ["Si", 0.4974, 0.9981, 0.5946], ["Si", 0.6636, 0.3337, 0.5926], ["Si", 0.8333, 0.665, 0.5859], ["Si", 0.833, 0.166, 0.5934], ["C", 0.1651, 0.6619, 0.5781], ["C", 0.3304, 0.9983, 0.5799], ["C", 0.1674, 0.1678, 0.5786], ["C", 0.3338, 0.499, 0.5784], ["C", 0.5033, 0.835, 0.5788], ["C", 0.5002, 0.3343, 0.5778], ["C", 0.6682, 0.6693, 0.5764], ["C", 0.8363, 0.0018, 0.5784], ["C", 0.6652, 0.1658, 0.5797], ["C", 0.8306, 0.4963, 0.5769], ["C", 0.0018, 0.833, 0.5771], ["C", 0.0, 0.3296, 0.5784], ["Si", 0.1666, 0.6659, 0.5374], ["Si", 0.333, 0.9998, 0.5384], ["Si", 0.1669, 0.1673, 0.5378], ["Si", 0.3327, 0.4993, 0.5376], ["Si", 0.5008, 0.8342, 0.5379], ["Si", 0.4997, 0.3329, 0.5374], ["Si", 0.6667, 0.6673, 0.5363], ["Si", 0.8338, 0.0009, 0.5377], ["Si", 0.6661, 0.1661, 0.5383], ["Si", 0.8325, 0.499, 0.5366], ["Si", 0.0007, 0.8336, 0.5366], ["Si", 0.0002, 0.3321, 0.5377], ["C", 0.1667, 0.5, 0.5238], ["C", 0.3333, 0.8333, 0.5238], ["C", 0.1667, 1.0, 0.5238], ["C", 0.3333, 0.3333, 0.5238], ["C", 0.5, 0.6667, 0.5238], ["C", 0.5, 0.1667, 0.5238], ["C", 0.6667, 0.5, 0.5238], ["C", 0.8333, 0.8333, 0.5238], ["C", 0.6667, 1.0, 0.5238], ["C", 0.8333, 0.3333, 0.5238], ["C", 0.0, 0.6667, 0.5238], ["C", 0.0, 0.1667, 0.5238], ["Si", 0.1667, 0.5, 0.4829], ["Si", 0.3333, 0.8333, 0.4829], ["Si", 0.1667, 1.0, 0.4829], ["Si", 0.3333, 0.3333, 0.4829], ["Si", 0.5, 0.6667, 0.4829], ["Si", 0.5, 0.1667, 0.4829], ["Si", 0.6667, 0.5, 0.4829], ["Si", 0.8333, 0.8333, 0.4829], ["Si", 0.6667, 1.0, 0.4829], ["Si", 0.8333, 0.3333, 0.4829], ["Si", 0.0, 0.6667, 0.4829], ["Si", 0.0, 0.1667, 0.4829], ["C", 0.1667, 0.6667, 0.4693], ["C", 0.3333, 0.0, 0.4693], ["C", 0.1667, 0.1667, 0.4693], ["C", 0.3333, 0.5, 0.4693], ["C", 0.5, 0.8333, 0.4693], ["C", 0.5, 0.3333, 0.4693], ["C", 0.6667, 0.6667, 0.4693], ["C", 0.8333, 0.0, 0.4693], ["C", 0.6667, 0.1667, 0.4693], ["C", 0.8333, 0.5, 0.4693], ["C", 0.0, 0.8333, 0.4693], ["C", 0.0, 0.3333, 0.4693], ["Si", 0.1667, 0.6667, 0.4286], ["Si", 0.3333, 0.0, 0.4286], ["Si", 0.1667, 0.1667, 0.4286], ["Si", 0.3333, 0.5, 0.4286], ["Si", 0.5, 0.8333, 0.4286], ["Si", 0.5, 0.3333, 0.4286], ["Si", 0.6667, 0.6667, 0.4286], ["Si", 0.8333, 0.0, 0.4286], ["Si", 0.6667, 0.1667, 0.4286], ["Si", 0.8333, 0.5, 0.4286], ["Si", 0.0, 0.8333, 0.4286], ["Si", 0.0, 0.3333, 0.4286], ["C", 1.0, 0.5, 0.4151], ["C", 0.1667, 0.8333, 0.4151], ["C", 0.0, 0.0, 0.4151], ["C", 0.1667, 0.3333, 0.4151], ["C", 0.3333, 0.6667, 0.4151], ["C", 0.3333, 0.1667, 0.4151], ["C", 0.5, 0.5, 0.4151], ["C", 0.6667, 0.8333, 0.4151], ["C", 0.5, 1.0, 0.4151], ["C", 0.6667, 0.3333, 0.4151], ["C", 0.8333, 0.6667, 0.4151], ["C", 0.8333, 0.1667, 0.4151], ["Si", 1.0, 0.5, 0.3742], ["Si", 0.1667, 0.8333, 0.3742], ["Si", 0.0, 0.0, 0.3742], ["Si", 0.1667, 0.3333, 0.3742], ["Si", 0.3333, 0.6667, 0.3742], ["Si", 0.3333, 0.1667, 0.3742], ["Si", 0.5, 0.5, 0.3742], ["Si", 0.6667, 0.8333, 0.3742], ["Si", 0.5, 1.0, 0.3742], ["Si", 0.6667, 0.3333, 0.3742], ["Si", 0.8333, 0.6667, 0.3742], ["Si", 0.8333, 0.1667, 0.3742], ["C", 0.1667, 0.6667, 0.3606], ["C", 0.3333, 0.0, 0.3606], ["C", 0.1667, 0.1667, 0.3606], ["C", 0.3333, 0.5, 0.3606], ["C", 0.5, 0.8333, 0.3606], ["C", 0.5, 0.3333, 0.3606], ["C", 0.6667, 0.6667, 0.3606], ["C", 0.8333, 0.0, 0.3606], ["C", 0.6667, 0.1667, 0.3606], ["C", 0.8333, 0.5, 0.3606], ["C", 0.0, 0.8333, 0.3606], ["C", 0.0, 0.3333, 0.3606], ["H", 0.1667, 0.6667, 0.3375], ["H", 0.3333, 0.0, 0.3375], ["H", 0.1667, 0.1667, 0.3375], ["H", 0.3333, 0.5, 0.3375], ["H", 0.5, 0.8333, 0.3375], ["H", 0.5, 0.3333, 0.3375], ["H", 0.6667, 0.6667, 0.3375], ["H", 0.8333, 0.0, 0.3375], ["H", 0.6667, 0.1667, 0.3375], ["H", 0.8333, 0.5, 0.3375], ["H", 0.0, 0.8333, 0.3375], ["H", 0.0, 0.3333, 0.3375], ["Si", 0.9979, 0.5, 0.9998], ["Si", 0.1736, 0.8307, 0.0002], ["Si", 0.0001, 0.0009, 0.9991], ["Si", 0.1654, 0.3321, 0.9992], ["Si", 0.3289, 0.661, 0.9997], ["Si", 0.328, 0.1595, 0.9995], ["Si", 0.4985, 0.4991, 0.9998], ["Si", 0.667, 0.8308, 1.0], ["Si", 0.5047, 0.0102, 0.9993], ["Si", 0.6666, 0.3393, 0.0007], ["Si", 0.8431, 0.6721, 0.9993], ["Si", 0.8297, 0.1695, 0.9994], ["C", 0.1659, 0.6634, 0.0141], ["C", 0.3355, 0.9997, 0.0137], ["C", 0.1652, 0.166, 0.013], ["C", 0.3326, 0.498, 0.0135], ["C", 0.4989, 0.8349, 0.0116], ["C", 0.4951, 0.3307, 0.013], ["C", 0.6694, 0.665, 0.0129], ["C", 0.8329, 0.0014, 0.0125], ["C", 0.6678, 0.1719, 0.014], ["C", 0.8343, 0.5033, 0.0138], ["C", 0.0066, 0.8376, 0.013], ["C", 0.9992, 0.3327, 0.0129], ["Si", 0.1665, 0.666, 0.0545], ["Si", 0.3338, 0.0, 0.0544], ["Si", 0.1663, 0.1665, 0.0541], ["Si", 0.333, 0.4995, 0.0543], ["Si", 0.4995, 0.8338, 0.0536], ["Si", 0.4987, 0.3327, 0.0542], ["Si", 0.6673, 0.6661, 0.0541], ["Si", 0.8335, 0.0005, 0.0539], ["Si", 0.6669, 0.1675, 0.0545], ["Si", 0.8336, 0.5008, 0.0544], ["Si", 0.0012, 0.8342, 0.0541], ["Si", 0.9999, 0.3332, 0.054], ["C", 0.1667, 0.5, 0.0678], ["C", 0.3333, 0.8333, 0.0678], ["C", 0.1667, 1.0, 0.0678], ["C", 0.3333, 0.3333, 0.0678], ["C", 0.5, 0.6667, 0.0678], ["C", 0.5, 0.1667, 0.0678], ["C", 0.6667, 0.5, 0.0678], ["C", 0.8333, 0.8333, 0.0678], ["C", 0.6667, 1.0, 0.0678], ["C", 0.8333, 0.3333, 0.0678], ["C", 0.0, 0.6667, 0.0678], ["C", 0.0, 0.1667, 0.0678], ["Si", 0.1667, 0.5, 0.1087], ["Si", 0.3333, 0.8333, 0.1087], ["Si", 0.1667, 1.0, 0.1087], ["Si", 0.3333, 0.3333, 0.1087], ["Si", 0.5, 0.6667, 0.1087], ["Si", 0.5, 0.1667, 0.1087], ["Si", 0.6667, 0.5, 0.1087], ["Si", 0.8333, 0.8333, 0.1087], ["Si", 0.6667, 1.0, 0.1087], ["Si", 0.8333, 0.3333, 0.1087], ["Si", 0.0, 0.6667, 0.1087], ["Si", 0.0, 0.1667, 0.1087], ["C", 0.1667, 0.6667, 0.1223], ["C", 0.3333, 0.0, 0.1223], ["C", 0.1667, 0.1667, 0.1223], ["C", 0.3333, 0.5, 0.1223], ["C", 0.5, 0.8333, 0.1223], ["C", 0.5, 0.3333, 0.1223], ["C", 0.6667, 0.6667, 0.1223], ["C", 0.8333, 0.0, 0.1223], ["C", 0.6667, 0.1667, 0.1223], ["C", 0.8333, 0.5, 0.1223], ["C", 0.0, 0.8333, 0.1223], ["C", 0.0, 0.3333, 0.1223], ["Si", 0.1667, 0.6667, 0.1631], ["Si", 0.3333, 0.0, 0.1631], ["Si", 0.1667, 0.1667, 0.1631], ["Si", 0.3333, 0.5, 0.1631], ["Si", 0.5, 0.8333, 0.1631], ["Si", 0.5, 0.3333, 0.1631], ["Si", 0.6667, 0.6667, 0.1631], ["Si", 0.8333, 0.0, 0.1631], ["Si", 0.6667, 0.1667, 0.1631], ["Si", 0.8333, 0.5, 0.1631], ["Si", 0.0, 0.8333, 0.1631], ["Si", 0.0, 0.3333, 0.1631], ["C", 1.0, 0.5, 0.1766], ["C", 0.1667, 0.8333, 0.1766], ["C", 0.0, 0.0, 0.1766], ["C", 0.1667, 0.3333, 0.1766], ["C", 0.3333, 0.6667, 0.1766], ["C", 0.3333, 0.1667, 0.1766], ["C", 0.5, 0.5, 0.1766], ["C", 0.6667, 0.8333, 0.1766], ["C", 0.5, 1.0, 0.1766], ["C", 0.6667, 0.3333, 0.1766], ["C", 0.8333, 0.6667, 0.1766], ["C", 0.8333, 0.1667, 0.1766], ["Si", 1.0, 0.5, 0.2174], ["Si", 0.1667, 0.8333, 0.2174], ["Si", 0.0, 0.0, 0.2174], ["Si", 0.1667, 0.3333, 0.2174], ["Si", 0.3333, 0.6667, 0.2174], ["Si", 0.3333, 0.1667, 0.2174], ["Si", 0.5, 0.5, 0.2174], ["Si", 0.6667, 0.8333, 0.2174], ["Si", 0.5, 1.0, 0.2174], ["Si", 0.6667, 0.3333, 0.2174], ["Si", 0.8333, 0.6667, 0.2174], ["Si", 0.8333, 0.1667, 0.2174], ["C", 0.1667, 0.6667, 0.2311], ["C", 0.3333, 0.0, 0.2311], ["C", 0.1667, 0.1667, 0.2311], ["C", 0.3333, 0.5, 0.2311], ["C", 0.5, 0.8333, 0.2311], ["C", 0.5, 0.3333, 0.2311], ["C", 0.6667, 0.6667, 0.2311], ["C", 0.8333, 0.0, 0.2311], ["C", 0.6667, 0.1667, 0.2311], ["C", 0.8333, 0.5, 0.2311], ["C", 0.0, 0.8333, 0.2311], ["C", 0.0, 0.3333, 0.2311], ["H", 0.1667, 0.6667, 0.2542], ["H", 0.3333, 0.0, 0.2542], ["H", 0.1667, 0.1667, 0.2542], ["H", 0.3333, 0.5, 0.2542], ["H", 0.5, 0.8333, 0.2542], ["H", 0.5, 0.3333, 0.2542], ["H", 0.6667, 0.6667, 0.2542], ["H", 0.8333, 0.0, 0.2542], ["H", 0.6667, 0.1667, 0.2542], ["H", 0.8333, 0.5, 0.2542], ["H", 0.0, 0.8333, 0.2542], ["H", 0.0, 0.3333, 0.2542], ["La", 0.5954, 0.4113, 0.8598], ["O", 0.1921, 0.8246, 0.965], ["La", 0.3525, 0.3081, 0.933], ["O", 0.3088, 0.1373, 0.964], ["O", 0.9684, 0.4733, 0.6251], ["O", 0.8446, 0.4993, 0.8452], ["La", 0.4535, 0.9867, 0.7232], ["O", 0.9992, 0.3426, 0.6836], ["O", 0.831, 0.8037, 0.8333], ["O", 0.4073, 0.187, 0.7657], ["O", 0.481, 0.9242, 0.7749], ["O", 0.0165, 0.8829, 0.681], ["O", 0.7753, 0.8509, 0.7641], ["O", 0.5779, 0.607, 0.8805], ["O", 0.5652, 0.169, 0.8451], ["La", 0.0384, 0.7223, 0.7168], ["O", 0.5869, 0.0538, 0.9059], ["O", 0.5724, 0.3232, 0.9094], ["O", 0.8202, 0.3407, 0.7791], ["O", 0.6652, 0.3455, 0.6275], ["La", 0.8281, 0.5493, 0.7909], ["O", 0.4938, 0.4971, 0.9639], ["O", 0.3319, 0.5629, 0.6842], ["O", 0.6666, 0.8198, 0.9649], ["O", 0.8618, 0.3001, 0.911], ["La", 0.18, 0.4275, 0.7217], ["O", 0.6439, 0.6662, 0.6829], ["La", 0.1261, 0.4841, 0.9314], ["O", 0.1513, 0.2731, 0.9055], ["O", 0.411, 0.4262, 0.7357], ["La", 0.2562, 0.7288, 0.7898], ["O", 0.8914, 0.7652, 0.8957], ["O", 0.9121, 0.5685, 0.6778], ["O", 0.3586, 0.3667, 0.846], ["O", 0.8696, 0.6912, 0.9639], ["O", 0.5668, 0.8329, 0.8523], ["La", 0.0136, 0.7423, 0.8534], ["Zr", 0.669, 0.2273, 0.9337], ["La", 1.0, 0.1395, 0.6619], ["O", 0.1743, 0.9651, 0.7378], ["O", 0.4232, 0.1621, 0.6998], ["Zr", 0.7396, 0.8274, 0.8715], ["O", 0.0073, 0.9863, 0.6264], ["O", 0.527, 0.5251, 0.6249], ["O", 0.6897, 0.8331, 0.6269], ["O", 0.1478, 0.6034, 0.7467], ["O", 0.7044, 0.8599, 0.9131], ["O", 0.1323, 0.2231, 0.7536], ["La", 0.4882, 0.837, 0.9367], ["O", 0.1238, 0.1411, 0.8095], ["O", 0.1703, 0.3348, 0.6293], ["La", 0.4077, 0.953, 0.8702], ["O", 0.1393, 0.8, 0.6272], ["O", 0.6297, 0.0264, 0.6922], ["La", 0.2554, 0.9949, 0.6596], ["O", 0.3946, 0.6094, 0.8027], ["La", 0.0246, 0.9517, 0.7773], ["La", 0.5259, 0.8212, 0.661], ["O", 0.3066, 0.6918, 0.9002], ["La", 0.7706, 0.2971, 0.6641], ["Zr", 0.2941, 0.1899, 0.7296], ["La", 0.0903, 0.889, 0.9332], ["La", 0.9024, 0.0921, 0.9279], ["La", 0.6393, 0.8495, 0.8021], ["O", 0.7674, 0.099, 0.8115], ["La", 0.1323, 0.1629, 0.8596], ["O", 0.3177, 0.6436, 0.9644], ["O", 0.4876, 0.989, 0.6297], ["La", 0.3622, 0.361, 0.7938], ["O", 0.8139, 0.1739, 0.9638], ["O", 0.2892, 0.8264, 0.6892], ["O", 0.2033, 0.9771, 0.8825], ["O", 0.8819, 0.0562, 0.8742], ["O", 0.3398, 0.6703, 0.6263], ["O", 0.0481, 0.3378, 0.8397], ["La", 0.8412, 0.7182, 0.6517], ["La", 0.3536, 0.5919, 0.8575], ["La", 0.8176, 0.236, 0.8616], ["O", 0.2515, 0.753, 0.8404], ["La", 0.9824, 0.2645, 0.7934], ["La", 0.1434, 0.5831, 0.6581], ["La", 0.4094, 0.4112, 0.6637], ["O", 0.5196, 0.0373, 0.9637], ["O", 0.0542, 0.7672, 0.7988], ["O", 0.9946, 0.5017, 0.9649], ["O", 0.6649, 0.3519, 0.9656], ["O", 0.8235, 0.6221, 0.7429], ["O", 0.165, 0.3287, 0.9635], ["La", 0.6926, 0.645, 0.9329], ["O", 0.5908, 0.4109, 0.8059], ["O", 0.2055, 0.2303, 0.6915], ["La", 0.6363, 0.6495, 0.7306], ["O", 0.8348, 0.1658, 0.6289], ["La", 0.5856, 0.1726, 0.7949], ["O", 0.3391, 0.1893, 0.6279], ["O", 0.9998, 0.0016, 0.963]]}, "structure_after_r2scan": {"lattice_angstrom": [[9.228, 5.328, 0.0], [-9.228, 5.328, 0.0], [0.0, 0.0, 46.317]], "sites_fractional": [["Si", 0.9954, 0.4935, 0.5906], ["Si", 0.1628, 0.8243, 0.5925], ["Si", 0.0027, 0.0006, 0.5914], ["Si", 0.1672, 0.3329, 0.5936], ["Si", 0.3341, 0.6653, 0.5912], ["Si", 0.3335, 0.1691, 0.5931], ["Si", 0.5014, 0.502, 0.5905], ["Si", 0.6738, 0.8369, 0.5921], ["Si", 0.4982, 0.9981, 0.5954], ["Si", 0.6617, 0.3355, 0.5925], ["Si", 0.8335, 0.665, 0.5807], ["Si", 0.8326, 0.167, 0.5932], ["C", 0.1648, 0.6622, 0.5779], ["C", 0.3307, 0.9975, 0.5803], ["C", 0.1676, 0.1674, 0.5786], ["C", 0.3327, 0.4985, 0.5781], ["C", 0.5031, 0.8343, 0.5793], ["C", 0.4982, 0.3335, 0.5778], ["C", 0.6679, 0.6687, 0.5767], ["C", 0.8363, 0.0026, 0.5784], ["C", 0.6647, 0.1673, 0.5801], ["C", 0.8311, 0.4969, 0.5768], ["C", 0.0014, 0.8329, 0.5773], ["C", 1.0, 0.3303, 0.5784], ["Si", 0.167, 0.6658, 0.5374], ["Si", 0.3334, 0.9995, 0.5386], ["Si", 0.1669, 0.1676, 0.5379], ["Si", 0.3322, 0.4986, 0.5376], ["Si", 0.5009, 0.8345, 0.5381], ["Si", 0.4987, 0.3322, 0.5375], ["Si", 0.6658, 0.6672, 0.5358], ["Si", 0.8339, 0.0016, 0.5377], ["Si", 0.6655, 0.1661, 0.5385], ["Si", 0.8326, 0.4982, 0.5358], ["Si", 0.0014, 0.8345, 0.536], ["Si", 0.0007, 0.3323, 0.5377], ["C", 0.1667, 0.5, 0.5238], ["C", 0.3333, 0.8333, 0.5238], ["C", 0.1667, 1.0, 0.5238], ["C", 0.3333, 0.3333, 0.5238], ["C", 0.5, 0.6667, 0.5238], ["C", 0.5, 0.1667, 0.5238], ["C", 0.6667, 0.5, 0.5238], ["C", 0.8333, 0.8333, 0.5238], ["C", 0.6667, 1.0, 0.5238], ["C", 0.8333, 0.3333, 0.5238], ["C", 0.0, 0.6667, 0.5238], ["C", 0.0, 0.1667, 0.5238], ["Si", 0.1667, 0.5, 0.4829], ["Si", 0.3333, 0.8333, 0.4829], ["Si", 0.1667, 1.0, 0.4829], ["Si", 0.3333, 0.3333, 0.4829], ["Si", 0.5, 0.6667, 0.4829], ["Si", 0.5, 0.1667, 0.4829], ["Si", 0.6667, 0.5, 0.4829], ["Si", 0.8333, 0.8333, 0.4829], ["Si", 0.6667, 1.0, 0.4829], ["Si", 0.8333, 0.3333, 0.4829], ["Si", 0.0, 0.6667, 0.4829], ["Si", 0.0, 0.1667, 0.4829], ["C", 0.1667, 0.6667, 0.4693], ["C", 0.3333, 0.0, 0.4693], ["C", 0.1667, 0.1667, 0.4693], ["C", 0.3333, 0.5, 0.4693], ["C", 0.5, 0.8333, 0.4693], ["C", 0.5, 0.3333, 0.4693], ["C", 0.6667, 0.6667, 0.4693], ["C", 0.8333, 0.0, 0.4693], ["C", 0.6667, 0.1667, 0.4693], ["C", 0.8333, 0.5, 0.4693], ["C", 0.0, 0.8333, 0.4693], ["C", 0.0, 0.3333, 0.4693], ["Si", 0.1667, 0.6667, 0.4286], ["Si", 0.3333, 0.0, 0.4286], ["Si", 0.1667, 0.1667, 0.4286], ["Si", 0.3333, 0.5, 0.4286], ["Si", 0.5, 0.8333, 0.4286], ["Si", 0.5, 0.3333, 0.4286], ["Si", 0.6667, 0.6667, 0.4286], ["Si", 0.8333, 0.0, 0.4286], ["Si", 0.6667, 0.1667, 0.4286], ["Si", 0.8333, 0.5, 0.4286], ["Si", 0.0, 0.8333, 0.4286], ["Si", 0.0, 0.3333, 0.4286], ["C", 1.0, 0.5, 0.4151], ["C", 0.1667, 0.8333, 0.4151], ["C", 0.0, 0.0, 0.4151], ["C", 0.1667, 0.3333, 0.4151], ["C", 0.3333, 0.6667, 0.4151], ["C", 0.3333, 0.1667, 0.4151], ["C", 0.5, 0.5, 0.4151], ["C", 0.6667, 0.8333, 0.4151], ["C", 0.5, 1.0, 0.4151], ["C", 0.6667, 0.3333, 0.4151], ["C", 0.8333, 0.6667, 0.4151], ["C", 0.8333, 0.1667, 0.4151], ["Si", 1.0, 0.5, 0.3742], ["Si", 0.1667, 0.8333, 0.3742], ["Si", 0.0, 0.0, 0.3742], ["Si", 0.1667, 0.3333, 0.3742], ["Si", 0.3333, 0.6667, 0.3742], ["Si", 0.3333, 0.1667, 0.3742], ["Si", 0.5, 0.5, 0.3742], ["Si", 0.6667, 0.8333, 0.3742], ["Si", 0.5, 1.0, 0.3742], ["Si", 0.6667, 0.3333, 0.3742], ["Si", 0.8333, 0.6667, 0.3742], ["Si", 0.8333, 0.1667, 0.3742], ["C", 0.1667, 0.6667, 0.3606], ["C", 0.3333, 0.0, 0.3606], ["C", 0.1667, 0.1667, 0.3606], ["C", 0.3333, 0.5, 0.3606], ["C", 0.5, 0.8333, 0.3606], ["C", 0.5, 0.3333, 0.3606], ["C", 0.6667, 0.6667, 0.3606], ["C", 0.8333, 0.0, 0.3606], ["C", 0.6667, 0.1667, 0.3606], ["C", 0.8333, 0.5, 0.3606], ["C", 0.0, 0.8333, 0.3606], ["C", 0.0, 0.3333, 0.3606], ["H", 0.1667, 0.6667, 0.3375], ["H", 0.3333, 0.0, 0.3375], ["H", 0.1667, 0.1667, 0.3375], ["H", 0.3333, 0.5, 0.3375], ["H", 0.5, 0.8333, 0.3375], ["H", 0.5, 0.3333, 0.3375], ["H", 0.6667, 0.6667, 0.3375], ["H", 0.8333, 0.0, 0.3375], ["H", 0.6667, 0.1667, 0.3375], ["H", 0.8333, 0.5, 0.3375], ["H", 0.0, 0.8333, 0.3375], ["H", 0.0, 0.3333, 0.3375], ["Si", 0.9959, 0.5027, 0.001], ["Si", 0.1713, 0.8328, 0.0005], ["Si", 0.0012, 0.0023, 0.9995], ["Si", 0.1642, 0.3338, 0.9998], ["Si", 0.3248, 0.6602, 0.0004], ["Si", 0.3315, 0.1637, 0.0], ["Si", 0.4981, 0.5018, 0.9992], ["Si", 0.6684, 0.8377, 0.9997], ["Si", 0.5006, 0.0033, 0.9994], ["Si", 0.6661, 0.3379, 0.0005], ["Si", 0.8373, 0.672, 0.0004], ["Si", 0.8295, 0.1701, 0.9998], ["C", 0.1642, 0.6656, 0.0147], ["C", 0.3349, 0.0008, 0.0138], ["C", 0.1664, 0.168, 0.0131], ["C", 0.3318, 0.4987, 0.0136], ["C", 0.4969, 0.8326, 0.0123], ["C", 0.4976, 0.3344, 0.013], ["C", 0.6667, 0.6688, 0.0127], ["C", 0.8346, 0.004, 0.013], ["C", 0.6649, 0.1696, 0.0137], ["C", 0.8309, 0.5029, 0.0142], ["C", 0.0039, 0.8373, 0.0134], ["C", 0.9981, 0.3346, 0.0132], ["Si", 0.1662, 0.6664, 0.0547], ["Si", 0.3338, 0.0001, 0.0543], ["Si", 0.1665, 0.1667, 0.054], ["Si", 0.3331, 0.4994, 0.0542], ["Si", 0.4991, 0.833, 0.0537], ["Si", 0.4993, 0.3335, 0.054], ["Si", 0.6664, 0.6667, 0.0539], ["Si", 0.8339, 0.0009, 0.054], ["Si", 0.6662, 0.1671, 0.0543], ["Si", 0.8327, 0.5004, 0.0546], ["Si", 0.0009, 0.8342, 0.0542], ["Si", 0.9996, 0.3332, 0.0541], ["C", 0.1667, 0.5, 0.0678], ["C", 0.3333, 0.8333, 0.0678], ["C", 0.1667, 1.0, 0.0678], ["C", 0.3333, 0.3333, 0.0678], ["C", 0.5, 0.6667, 0.0678], ["C", 0.5, 0.1667, 0.0678], ["C", 0.6667, 0.5, 0.0678], ["C", 0.8333, 0.8333, 0.0678], ["C", 0.6667, 1.0, 0.0678], ["C", 0.8333, 0.3333, 0.0678], ["C", 0.0, 0.6667, 0.0678], ["C", 0.0, 0.1667, 0.0678], ["Si", 0.1667, 0.5, 0.1087], ["Si", 0.3333, 0.8333, 0.1087], ["Si", 0.1667, 1.0, 0.1087], ["Si", 0.3333, 0.3333, 0.1087], ["Si", 0.5, 0.6667, 0.1087], ["Si", 0.5, 0.1667, 0.1087], ["Si", 0.6667, 0.5, 0.1087], ["Si", 0.8333, 0.8333, 0.1087], ["Si", 0.6667, 1.0, 0.1087], ["Si", 0.8333, 0.3333, 0.1087], ["Si", 0.0, 0.6667, 0.1087], ["Si", 0.0, 0.1667, 0.1087], ["C", 0.1667, 0.6667, 0.1223], ["C", 0.3333, 0.0, 0.1223], ["C", 0.1667, 0.1667, 0.1223], ["C", 0.3333, 0.5, 0.1223], ["C", 0.5, 0.8333, 0.1223], ["C", 0.5, 0.3333, 0.1223], ["C", 0.6667, 0.6667, 0.1223], ["C", 0.8333, 0.0, 0.1223], ["C", 0.6667, 0.1667, 0.1223], ["C", 0.8333, 0.5, 0.1223], ["C", 0.0, 0.8333, 0.1223], ["C", 0.0, 0.3333, 0.1223], ["Si", 0.1667, 0.6667, 0.1631], ["Si", 0.3333, 0.0, 0.1631], ["Si", 0.1667, 0.1667, 0.1631], ["Si", 0.3333, 0.5, 0.1631], ["Si", 0.5, 0.8333, 0.1631], ["Si", 0.5, 0.3333, 0.1631], ["Si", 0.6667, 0.6667, 0.1631], ["Si", 0.8333, 0.0, 0.1631], ["Si", 0.6667, 0.1667, 0.1631], ["Si", 0.8333, 0.5, 0.1631], ["Si", 0.0, 0.8333, 0.1631], ["Si", 0.0, 0.3333, 0.1631], ["C", 1.0, 0.5, 0.1766], ["C", 0.1667, 0.8333, 0.1766], ["C", 0.0, 0.0, 0.1766], ["C", 0.1667, 0.3333, 0.1766], ["C", 0.3333, 0.6667, 0.1766], ["C", 0.3333, 0.1667, 0.1766], ["C", 0.5, 0.5, 0.1766], ["C", 0.6667, 0.8333, 0.1766], ["C", 0.5, 1.0, 0.1766], ["C", 0.6667, 0.3333, 0.1766], ["C", 0.8333, 0.6667, 0.1766], ["C", 0.8333, 0.1667, 0.1766], ["Si", 1.0, 0.5, 0.2174], ["Si", 0.1667, 0.8333, 0.2174], ["Si", 0.0, 0.0, 0.2174], ["Si", 0.1667, 0.3333, 0.2174], ["Si", 0.3333, 0.6667, 0.2174], ["Si", 0.3333, 0.1667, 0.2174], ["Si", 0.5, 0.5, 0.2174], ["Si", 0.6667, 0.8333, 0.2174], ["Si", 0.5, 1.0, 0.2174], ["Si", 0.6667, 0.3333, 0.2174], ["Si", 0.8333, 0.6667, 0.2174], ["Si", 0.8333, 0.1667, 0.2174], ["C", 0.1667, 0.6667, 0.2311], ["C", 0.3333, 0.0, 0.2311], ["C", 0.1667, 0.1667, 0.2311], ["C", 0.3333, 0.5, 0.2311], ["C", 0.5, 0.8333, 0.2311], ["C", 0.5, 0.3333, 0.2311], ["C", 0.6667, 0.6667, 0.2311], ["C", 0.8333, 0.0, 0.2311], ["C", 0.6667, 0.1667, 0.2311], ["C", 0.8333, 0.5, 0.2311], ["C", 0.0, 0.8333, 0.2311], ["C", 0.0, 0.3333, 0.2311], ["H", 0.1667, 0.6667, 0.2542], ["H", 0.3333, 0.0, 0.2542], ["H", 0.1667, 0.1667, 0.2542], ["H", 0.3333, 0.5, 0.2542], ["H", 0.5, 0.8333, 0.2542], ["H", 0.5, 0.3333, 0.2542], ["H", 0.6667, 0.6667, 0.2542], ["H", 0.8333, 0.0, 0.2542], ["H", 0.6667, 0.1667, 0.2542], ["H", 0.8333, 0.5, 0.2542], ["H", 0.0, 0.8333, 0.2542], ["H", 0.0, 0.3333, 0.2542], ["La", 0.5616, 0.3864, 0.8591], ["O", 0.1869, 0.8289, 0.9655], ["La", 0.3217, 0.2999, 0.9337], ["O", 0.3255, 0.1518, 0.9646], ["O", 0.9645, 0.4745, 0.6249], ["O", 0.8008, 0.4422, 0.8456], ["La", 0.414, 0.9411, 0.7241], ["O", 0.9892, 0.3327, 0.6843], ["O", 0.7763, 0.7146, 0.842], ["O", 0.3702, 0.162, 0.768], ["O", 0.4489, 0.9027, 0.7768], ["O", 0.9827, 0.8629, 0.6805], ["O", 0.7424, 0.797, 0.7717], ["O", 0.5315, 0.5674, 0.8845], ["O", 0.522, 0.1324, 0.8449], ["La", 0.0064, 0.7017, 0.7166], ["O", 0.5675, 0.0124, 0.9059], ["O", 0.5534, 0.2933, 0.9096], ["O", 0.7998, 0.3454, 0.7816], ["O", 0.6655, 0.3609, 0.6272], ["La", 0.7857, 0.5519, 0.7911], ["O", 0.4949, 0.5006, 0.9632], ["O", 0.3269, 0.5546, 0.685], ["O", 0.675, 0.8522, 0.9647], ["O", 0.8301, 0.2713, 0.9117], ["La", 0.1688, 0.4161, 0.7218], ["O", 0.6345, 0.6441, 0.6806], ["La", 0.0827, 0.4602, 0.9315], ["O", 0.1125, 0.2316, 0.906], ["O", 0.3976, 0.4104, 0.7348], ["La", 0.2196, 0.7098, 0.7901], ["O", 0.9146, 0.6465, 0.9046], ["O", 0.8934, 0.5523, 0.6767], ["O", 0.3201, 0.3313, 0.8461], ["O", 0.852, 0.6854, 0.9652], ["O", 0.5266, 0.7984, 0.853], ["La", 0.9785, 0.6818, 0.8575], ["Zr", 0.6388, 0.1907, 0.9352], ["La", 0.9885, 0.1293, 0.6614], ["O", 0.1522, 0.9491, 0.7355], ["O", 0.4139, 0.1381, 0.7016], ["Zr", 0.6901, 0.7853, 0.8724], ["O", 0.0093, 0.9854, 0.6263], ["O", 0.5243, 0.529, 0.6248], ["O", 0.6965, 0.8341, 0.6269], ["O", 0.1417, 0.602, 0.7441], ["O", 0.7417, 0.8021, 0.9142], ["O", 0.1196, 0.2085, 0.7518], ["La", 0.4784, 0.7921, 0.9362], ["O", 0.0773, 0.12, 0.8089], ["O", 0.1689, 0.3324, 0.6293], ["La", 0.3701, 0.9216, 0.8716], ["O", 0.1348, 0.7979, 0.6272], ["O", 0.5953, 0.9458, 0.7001], ["La", 0.2325, 0.9872, 0.6608], ["O", 0.3445, 0.5767, 0.8019], ["La", 0.0047, 0.9455, 0.7748], ["La", 0.5203, 0.8048, 0.6597], ["O", 0.2742, 0.6532, 0.9007], ["La", 0.7712, 0.3052, 0.6622], ["Zr", 0.2845, 0.1763, 0.7293], ["La", 0.056, 0.8505, 0.9335], ["La", 0.8696, 0.0515, 0.9303], ["La", 0.596, 0.8287, 0.8028], ["O", 0.7382, 0.0801, 0.8095], ["La", 0.0921, 0.126, 0.8603], ["O", 0.3046, 0.6393, 0.9652], ["O", 0.4935, 0.9891, 0.6306], ["La", 0.3241, 0.3358, 0.7942], ["O", 0.815, 0.1752, 0.9641], ["O", 0.2528, 0.805, 0.6876], ["O", 0.1571, 0.9361, 0.8805], ["O", 0.8368, 0.0116, 0.8728], ["O", 0.3304, 0.6636, 0.6262], ["O", 0.0206, 0.3191, 0.843], ["La", 0.8256, 0.7029, 0.6494], ["La", 0.3029, 0.55, 0.8581], ["La", 0.7764, 0.2023, 0.8639], ["O", 0.2154, 0.7184, 0.8413], ["La", 0.9554, 0.2626, 0.7966], ["La", 0.1399, 0.581, 0.6583], ["La", 0.3976, 0.3992, 0.6618], ["O", 0.512, 0.0135, 0.9635], ["O", 0.0227, 0.7528, 0.7967], ["O", 0.9866, 0.5078, 0.9662], ["O", 0.666, 0.3447, 0.9648], ["O", 0.7865, 0.5988, 0.7408], ["O", 0.1607, 0.3326, 0.964], ["La", 0.6947, 0.5553, 0.9307], ["O", 0.5539, 0.3891, 0.8064], ["O", 0.1976, 0.207, 0.6893], ["La", 0.6089, 0.6402, 0.7286], ["O", 0.8332, 0.1658, 0.6288], ["La", 0.5651, 0.1655, 0.795], ["O", 0.3377, 0.1831, 0.6283], ["O", 0.0041, 0.0032, 0.9635]]}, "definitions": "The barrier for holes is the channel's valence edge less the insulator's, and that for electrons is the insulator's conduction edge less the channel's. By our own rule, the glass's valence edge passes over one filled level for every 20 anions, which in oxides usually puts it 0.2 to 0.7 eV under the highest, and with nitrogen can put it further. Its conduction edge passes over up to as many empty levels that are spread over fewer than ten atoms.", "run_times": ["r²SCAN and HSE06 on the channel's crystal (8 atoms): 8 s on 16 vCPUs (Intel Xeon).", "melt, quench and vibrations of the glass with PET-MAD, 6 runs (92 atoms): 1,346 to 2,226 s each on 4 vCPUs (AMD EPYC).", "r²SCAN relaxation of the glass in the DFT code, 6 runs (92 atoms): 296 to 988 s each on 16 vCPUs (AMD EPYC, Intel Xeon).", "levels of the glass in the DFT code, once with HSE06 and twice with dielectric-dependent PBE0, 6 runs (92 atoms): 270 to 587 s each on 16 vCPUs (AMD EPYC, Intel Xeon).", "melt and quench of the insulator on the channel with PET-MAD, 10 runs (264 atoms): 1,138 to 2,673 s each on 16 vCPUs (AMD EPYC).", "r²SCAN relaxation of the stack in the DFT code, 10 runs (360 atoms): 321 to 1,353 s each on 16 vCPUs (Intel Xeon)."]}